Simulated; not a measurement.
{"formula": "BaPuO2N", "space_group": "P4/mmm", "property": "band gap", "method": {"name": "HSE06, without phonons or spin–orbit coupling", "program": "dft", "known_error": "We have no test on such magnets, and in our tests on four magnetic dioxides of actinides HSE06 missed the measured gap by 0.3 eV on average."}, "notes": ["The least direct gap is taken within one spin.", "Whether the gap is direct is judged in the zone of the magnetic cell, which is twice as large as the crystal's primitive cell and folds its bands.", "Spin–orbit coupling, which is left out, splits the 5f bands of plutonium, and may change this gap markedly.", "HSE06 with spin–orbit coupling isn't set up here for magnets.", "The remaining notes are on the crystal's structure and ground state.", "A partly filled 5f shell has several states in r²SCAN, and a calculation can end in one that is up to 0.1 eV per atom above the lowest, with another gap and another ranking of the magnetic orders.", "r²SCAN puts the filled 5f levels of plutonium too high and the empty ones too low, so the real gap may be much wider than r²SCAN's, as it was by 1.5 to 2 eV in our tests of three dioxides.", "The ground state's two gaps alone don't show whether spin–orbit coupling has inverted the bands.", "r²SCAN can choose the wrong magnetic order, or give one to a crystal that really has none."], "caution": "Some of these results are doubtful; see the notes after them.", "structure": {"cell": {"a": 4.426, "c": 4.173}, "sites": [["Ba", "1a", 0, 0, 0], ["Pu", "1d", 0.5, 0.5, 0.5], ["O", "2e", 0, 0.5, 0.5], ["N", "1c", 0.5, 0.5, 0]], "relaxed_in": "r²SCAN", "starting_structure": "a calculated one from the Alexandria database"}, "values": {"band_gap_eV": 2.16, "gap_type": "between opposite spins", "least_direct_gap_eV": 2.57, "band_gap_with_spin_orbit_eV": null}, "ground_state": {"method": "r²SCAN", "program": "dft", "energy_above_hull_meV_per_atom": 51, "band_gap_eV": 0.6, "band_gap_with_spin_orbit_eV": 0.27, "magnetic_order": "ferrimagnetic"}, "notes_on_the_results": {"notes": ["The valence top is in the spin of the positive moments, and the conduction bottom in the other.", "HSE06's state is the lower of two that were found with the d or f orbitals filled differently, by 10 meV per atom.", "The remaining notes are on the crystal's structure and ground state.", "The ground state's moments on plutonium are the spins alone, without the orbital moments that spin–orbit coupling brings. The real moments on plutonium, and their order, may be quite different, or they may vanish.", "In its magnetic order, a distortion strains the crystal by up to 0.4% and shifts atoms by up to 0.06 Å, which is averaged out in the structure that is given."]}, "run_times": {"this_property": ["HSE06 single point with band energies, 2 runs (10 atoms, 54 k-points, bands at 6 k-points, spin-polarised): 2.0 to 2.9 min each on 16 vCPUs (Intel Xeon).", "PBEsol+U single point, 2 runs (10 atoms, 16 k-points, spin-polarised): 10 to 14 s each on 4 vCPUs (Intel Xeon).", "PBEsol+U search for the lowest filling of the orbitals (10 atoms, 16 k-points, spin-polarised, light settings): 2.6 min on 4 vCPUs (Intel Xeon).", "Together these used 90 vCPU-minutes."]}}